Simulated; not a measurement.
{"formula": "Cs4Zn2PbGe", "space_group": "Amm2", "property": "electric field gradients and quadrupole couplings", "method": {"name": "r²SCAN", "program": "dft", "known_error": "In our tests on 74 crystals, 83 quadrupole couplings of various elements lay typically 10% from the measured ones, and within 25% four times in five, though small ones can be far off."}, "notes": ["The gradients are for atoms at rest. Vzz is the tensor's principal value of largest size. A coupling is the size of eQVzz/h, for the isotope's tabulated quadrupole moment Q (Stone, IAEA, INDC(NDS)-0833, 2021). A site's number counts its element's sites in the structure's order.", "Spin–orbit coupling is left out, which can move the gradients at and beside Pb. In our tests it moved some heavy elements' by next to nothing, and Bi's in Bi₂Se₃ by over half.", "We haven't compared a gradient at Pb with measurement, so the known error doesn't cover it."], "caution": "The crystal's structure or ground state is in some doubt; see the notes after the results.", "structure": {"cell": {"a": 6.903, "b": 11.941, "c": 8.133}, "sites": [["Cs", "4d", 0, 0.1613, 0], ["Cs", "4e", 0.5, 0.1689, 0.3134], ["Zn", "4c", 0.2752, 0, 0.6793], ["Pb", "2a", 0, 0, 0.4502], ["Ge", "2b", 0.5, 0, 0.9025]], "relaxed_in": "r²SCAN", "starting_structure": "a calculated one from the Open Quantum Materials Database"}, "values": {"sites": {"Cs1": {"Vzz_1e21_V_per_m2": -3.34, "asymmetry": 0.08, "isotope": "133Cs", "quadrupole_coupling_size_MHz": 0.277, "highest_NQR_line_MHz": 0.059}, "Cs2": {"Vzz_1e21_V_per_m2": -4.52, "asymmetry": 0.19, "isotope": "133Cs", "quadrupole_coupling_size_MHz": 0.375, "highest_NQR_line_MHz": 0.08}, "Zn": {"Vzz_1e21_V_per_m2": -12.7, "asymmetry": 0.38, "Vzz_axis": "along its bonds to Ge and Pb", "isotope": "67Zn", "quadrupole_coupling_size_MHz": 37.4, "highest_NQR_line_MHz": 10.9}, "Pb": {"Vzz_1e21_V_per_m2": -6.82, "asymmetry": 0.18}, "Ge": {"Vzz_1e21_V_per_m2": -2.51, "asymmetry": 0.5, "isotope": "73Ge", "quadrupole_coupling_size_MHz": 11.9, "highest_NQR_line_MHz": 1.94}}}, "ground_state": {"method": "r²SCAN", "program": "dft", "energy_above_hull_meV_per_atom": 0, "magnetic_order": "none"}, "notes_on_the_results": {"notes": ["The remaining notes are on the crystal's structure and ground state.", "Spin–orbit coupling narrows the gap in r²SCAN little, if at all. In our tests on such compounds of Pb, Bi or Po, that gap was typically 20 to 30% narrower than HSE06's, which may itself be too wide."]}, "run_times": {"this_property": ["r²SCAN single point with electric field gradients (8 atoms, 128 k-points): 31 s on 4 vCPUs (Intel Xeon)."]}}